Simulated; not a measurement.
{"formula": "Ca2Pt2Cu", "space_group": "C2/c", "property": "orbital make-up of the electronic states", "method": {"name": "r²SCAN, with Löwdin's projections of the states", "program": "our DFT code", "known_error": "In our tests on 61 crystals, our DFT code and VASP agreed within 0.05 eV on a centre and 1 point on a share nine times in ten, but another choice of orbitals often changes a share by 10 to 60% of itself, and typically moves a centre by 0.1 eV, or by 0.3 for an early metal's d and 0.7 for a metal's p."}, "notes": ["Our DFT code projects the states on free atoms' orbitals, made orthogonal by Löwdin's method, and our own script averages over energy, so counts and shares are approximate.", "A shell's centre is the mean energy of the middle 80% of its filled states, over all its element's atoms, and its marks are the means around their 10% and 90% points. Its count includes its share of the bonds, so a formally empty shell has one too.", "Energies are from the Fermi level, and states are counted down to −12 eV. A shell may have gaps between its marks, so its centre is a mean and needn't be a level. Weight in a distant band can pull a mark far out, and the centre too.", "Densities of states are of both spins, and are converged to about 5%, except beside narrow peaks and in dips. Those at the Fermi level are averaged over about 0.1 eV, so beside a steep edge they take in its tail.", "The empty d shell of Ca is projected on for the shares, and not for the counts.", "The d shell of Ca is wide enough to take in part of the neighbours' states, so its weight at the Fermi level can be too high.", "These states are calculated without spin–orbit coupling, which would split Pt 5d."], "caution": "Some of these results are doubtful; see the notes after them.", "structure": {"cell": {"a": 9.64, "b": 5.5, "c": 7.905, "beta": 103.76}, "sites": [["Ca", "8f", 0.1512, 0.1359, 0.1528], ["Pt", "8f", 0.1284, 0.3676, 0.5045], ["Cu", "4e", 0, 0.6357, 0.25]], "relaxed_in": "r²SCAN", "starting_structure": "a calculated one from the Alexandria database"}, "values": {"filled_shells": {"Pt 5d": {"electrons_per_atom": 9.4, "centre_eV": -3.06, "lower_mark_eV": -4.4, "upper_mark_eV": -1.4}, "Cu 3d": {"electrons_per_atom": 9.8, "centre_eV": -2.59, "lower_mark_eV": -4.0, "upper_mark_eV": -1.5}}, "states_at_the_fermi_level_per_eV_per_atom": 0.32, "mean_states_per_eV_per_atom_in_ranges_from_the_fermi_level": {"−1.5 to 0 eV": 0.62, "−0.3 to 0 eV": 0.35, "0 to 0.3 eV": 0.33, "0 to 1.5 eV": 0.41}, "shares_at_the_fermi_level_percent": {"Ca 3d": 25, "Pt 5d": 20, "Cu 3d": 7, "the rest": 48}, "states_at_the_fermi_level_per_eV_per_atom_of_its_element": {"Ca 3d": 0.2, "Pt 5d": 0.16, "Cu 3d": 0.11}}, "ground_state": {"method": "r²SCAN", "program": "our DFT code", "energy_above_hull_meV_per_atom": 27, "magnetic_order": "none"}, "notes_on_the_results": {"notes": ["Within 1.5 eV of the Fermi level the density of states, per eV and atom and averaged over about 0.1 eV, is highest (1.61) at −1.40 eV. Within 1.5 eV of the Fermi level it is lowest (0.32) at the Fermi level.", "The rest of the states lies in shells that aren't named, such as most elements' outer s, or in no orbital, as between the atoms. At the Fermi level it is so large that the named shells are a poor description. Most metals' empty p shells aren't projected on, so their neighbours' counts and shares take in part of that weight.", "The remaining notes are on the crystal's structure and ground state.", "The crystal lies 27 meV per atom above another structure of this formula, one from Alexandria in space group Immm."]}, "run_times": {"this_property": ["Our DFT code, r²SCAN single point with density of states, 2 runs (10 atoms, 320 k-points, 1,764-point k-mesh for the density of states): 40 to 82 s each on 16 vCPUs.", "Of these, the runs added for the analysis of the shells (methods run: r²SCAN) used 11 vCPU-minutes.", "Of these, the runs added for the analysis of the Fermi level (methods run: r²SCAN) used 22 vCPU-minutes.", "A calculation may also rest on runs that weren't added for it."]}}